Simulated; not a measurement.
{"formula": "Al3CrO6", "space_group": "Pc", "property": "electronic permittivity and Born charges", "method": {"name": "HSE06 perturbation theory, with the ions held, on the structure from r²SCAN+U (U = 1 eV on Cr), in its magnetic order", "program": "dft", "known_error": "In our tests of HSE06 on 15 magnetic insulators, beside four in which it gave no value or didn't finish, the electronic permittivity was typically 6% from the measured one, and no crystal's mean error was much over 10%, except in two compounds of Eu, whose values were 20 and 51% too high."}, "notes": ["The indices and the reflectance, at normal incidence, hold well below the gap and above the vibrations, and the polarisability is by Clausius and Mossotti's relation. A single permittivity is a mean over directions, and the single index and the reflectance follow from the mean electronic permittivity. The principal indices are listed lowest first, and the birefringence is their spread.", "Tensors have x along a and y in the plane of a and b, and a Born tensor is that of the atom at its site's listed position, with a row for each direction of the field. An element's sites are numbered in the structure's order.", "The structure's stability wasn't tested in HSE06.", "The remaining notes are on the crystal's structure and ground state.", "In our tests on oxides, the gap in r²SCAN with a U missed measured ones by 0.5 eV on average, and was about as often too wide as too narrow.", "r²SCAN+U can choose the wrong magnetic order, or give one to a crystal that really has none."], "structure": {"cell": {"a": 5.186, "b": 4.821, "c": 7.096, "beta": 95.73}, "sites": [["Al", "2a", 0, 0.0016, 0], ["Al", "2a", 0.09, 0.4976, 0.7058], ["Al", "2a", 0.4932, 0.4983, 0.5025], ["Cr", "2a", 0.595, 0.0019, 0.2031], ["O", "2a", 0.141, 0.3429, 0.9496], ["O", "2a", 0.2842, 0.1994, 0.5972], ["O", "2a", 0.442, 0.3623, 0.2573], ["O", "2a", 0.6478, 0.1643, 0.9551], ["O", "2a", 0.7945, 0.3099, 0.599], ["O", "2a", 0.9555, 0.154, 0.2581]], "relaxed_in": "r²SCAN+U (U = 1 eV on Cr)", "starting_structure": "a calculated one from the Materials Project"}, "values": {"electronic_permittivity": 3.56, "refractive_index": 1.89, "principal_refractive_indices": [1.877, 1.878, 1.903], "birefringence": 0.026, "reflectance_below_the_gap": 0.094, "electronic_polarisability_Å3_per_formula_unit": 9.69, "electronic_permittivity_tensor": [[3.52, 0, 0], [0, 3.53, 0], [0, 0, 3.62]], "born_charges_e": [{"site": "Al1", "mean": 3.0, "tensor": [[3.22, -0.02, 0.04], [0.09, 2.74, -0.08], [0.01, -0.02, 3.05]]}, {"site": "Al2", "mean": 3.18, "tensor": [[3.29, -0.22, -0.03], [0.22, 3.28, 0.27], [-0.04, -0.15, 2.96]]}, {"site": "Al3", "mean": 3.05, "tensor": [[2.79, -0.05, 0.01], [-0.04, 3.34, 0.19], [0.03, -0.04, 3.01]]}, {"site": "Cr", "mean": 3.02, "tensor": [[2.93, 0, 0], [0.01, 2.89, 0.02], [0.01, -0.26, 3.22]]}, {"site": "O1", "mean": -2.08, "tensor": [[-1.98, -0.38, 0.06], [-0.28, -2.08, 0.09], [0.03, 0.07, -2.17]]}, {"site": "O2", "mean": -2.05, "tensor": [[-2.54, 0.16, -0.3], [0.17, -2.09, -0.03], [-0.17, 0.09, -1.53]]}, {"site": "O3", "mean": -2.05, "tensor": [[-1.83, 0.5, 0.12], [0.47, -2.24, -0.11], [0.08, -0.24, -2.08]]}, {"site": "O4", "mean": -2.03, "tensor": [[-1.49, 0.28, 0.18], [0.22, -1.76, -0.05], [0.14, -0.13, -2.83]]}, {"site": "O5", "mean": -2.02, "tensor": [[-2.26, -0.19, -0.08], [-0.18, -2.27, 0.07], [0.01, 0.13, -1.54]]}, {"site": "O6", "mean": -2.02, "tensor": [[-2.13, -0.5, -0.02], [-0.39, -1.84, 0.08], [-0.1, 0.06, -2.09]]}]}, "ground_state": {"method": "r²SCAN+U", "program": "dft", "energy_above_hull_meV_per_atom": 17, "magnetic_order": "antiferromagnetic"}, "run_times": {"this_property": ["HSE06 single point (40 atoms, 8 k-points, spin-polarised): 36 s on 16 vCPUs (AMD EPYC).", "HSE06 DFPT permittivity and Born charges with their ground state (40 atoms, 8 k-points, further k-points of its own for the field's response, spin-polarised): 6.3 min on 16 vCPUs (AMD EPYC).", "Together these used 1.8 vCPU-hours."]}}